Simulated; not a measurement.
{"formula": "Na3Sc2TcO6", "space_group": "C2/m", "property": "effective masses", "method": {"name": "r²SCAN without spin–orbit coupling or phonons, as the bare bands' conductivity masses, averaged over each edge's carriers at 300 K", "program": "The DFT code and BoltzTraP2 26.3.1"}, "notes": ["A carrier's mass is the harmonic mean over directions.", "The distance to the next band is the least at one k-point, among the states within 0.1 eV of the edge.", "The moments are held in their order, which a real crystal may have lost at 300 K. Another order, even of nearly the same energy, can halve or double a heavy mass.", "Values are capped at 50 mₑ. A heavier mass is only rough, and the interpolation's noise can make it far too light.", "The remaining notes are on the crystal's structure and ground state.", "r²SCAN can choose the wrong magnetic order, or give one to a crystal that really has none."], "caution": "Some of these results are doubtful; see the notes after them.", "structure": {"cell": {"a": 5.435, "b": 9.29, "c": 5.686, "beta": 107.85}, "sites": [["Na", "2a", 0, 0, 0], ["Na", "4g", 0, 0.3364, 0], ["Sc", "4h", 0, 0.1722, 0.5], ["Tc", "2d", 0, 0.5, 0.5], ["O", "4i", 0.2418, 0, 0.7007], ["O", "8j", 0.2425, 0.332, 0.713]], "relaxed_in": "r²SCAN", "starting_structure": "a calculated one from the Alexandria database"}, "values": {"electron_mass_mₑ": 5.6, "electron_masses_by_direction_mₑ": {"at 3° from a": 2.7, "at 3° from the normal to the ab plane": 11, "along b": 13}, "electron_density_of_states_mass_mₑ": 5.1, "effective_density_of_conduction_states_at_300_K_per_cm3": 2.9e+20, "distance_to_the_next_conduction_band_of_its_spin_eV": 0.09, "hole_mass_mₑ": 11, "hole_masses_by_direction_mₑ": {"along b": 4.5, "at 6° from the normal to the bc plane": 25, "at 6° from c": "over 50"}, "hole_density_of_states_mass_mₑ": 15, "effective_density_of_valence_states_at_300_K_per_cm3": 1.4e+21, "distance_to_the_next_valence_band_of_its_spin_eV": 0.7}, "ground_state": {"method": "r²SCAN", "program": "dft", "energy_above_hull_meV_per_atom": 66, "magnetic_order": "antiferromagnetic"}, "notes_on_the_results": {"notes": ["Holes: 4.53 mₑ along b, 25.1 at 6° from the normal to the bc plane and 89 at 6° from c, with a harmonic mean of 11.0. Their density-of-states mass, with all bands and valleys, is 14.6 mₑ. At the edge's own wavevector, the next band of its spin lies 0.74 eV lower. Among the states within 0.1 eV of the edge, that vertical distance falls to about 0.70 eV.", "The gap of these bands, 0.76 eV, is well under HSE06's, 2.15, so their edges may be other states than the real ones, or have other shapes.", "The magnetic cell is twice as large as the crystal's primitive cell. That folds the bands, so the next band can be the same one, brought from another wavevector.", "The remaining notes are on the crystal's structure and ground state.", "Without a U, the gap in r²SCAN of a compound with moments on an open d shell can be several times too narrow."], "on_the_method": {"known_error": "We have no test on magnets or on bands as narrow as its electrons' and holes', whose masses depend strongly on the functional, and whose real carriers often hop as small polarons."}}, "run_times": {"this_property": ["r²SCAN single point with band energies, 5 runs (24 atoms, 147 k-points, spin-polarised): from 25 s (bands at 1 k-point) to 1.7 min (bands at 320 k-points) on 16 vCPUs (Intel Xeon), summing to 5.0 min.", "BoltzTraP2, band interpolation and Boltzmann transport (24 atoms, 6 bands, 315 irreducible k-points): 3 s on 4 vCPUs (Intel Xeon).", "Together these used 80 vCPU-minutes."]}}